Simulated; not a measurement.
{"formula": "ZrCl4", "space_group": "P2/c", "property": "an error bar on a formation energy", "method": {"name": "BEEF-vdW's ensemble, starting from the crystal as relaxed in r²SCAN+rVV10", "program": "VASP 6.6.1", "settings": {"compare": "elements"}, "run_in": "BEEF-vdW", "as_run": ["Energies in BEEF-vdW, by VASP. Each spread is one standard deviation over its ensemble of functionals, with the structures and densities held.", "The crystal was relaxed again in BEEF-vdW, without spin, as its ground state had no moments, and its volume grew by 13.2%."], "by_quantity": ["formation energy: BEEF-vdW, with its ensemble's spread"], "in_general": "The crystal, its elements and competing phases are relaxed in BEEF-vdW, which has an ensemble of variants (Wellendorff et al., 2012). All variants are GGAs with the same dispersion, so their spread misses shared errors. Of our 124 nonmagnetic compounds, 65% had a measured enthalpy within one spread. BEEF-vdW's formation enthalpies averaged 0.18 eV per atom too shallow for insulators, 0.12 for carbides, nitrides and borides, and about right for intermetallics. VASP gives the energies, their parts, forces and stresses, and ASE makes the ensemble's members from the parts. Our own scripts step the structures to their minima, take differences between phases, and work out the members' spread and shares.", "caveats": ["A structure of 1931 has it as cubic. This is the accepted monoclinic one, with chains of octahedra."]}, "notes": ["Energies in BEEF-vdW, by VASP. Each spread is one standard deviation over its ensemble of functionals, with the structures and densities held.", "It wasn't set against any competing phase."], "caution": "Some of these results are doubtful; see the notes after them.", "values": {"formation_energy_in_BEEF-vdW_in_eV_per_atom": "-1.971 (relaxed again to a volume 13% larger than its ground state's)", "spread_of_the_formation_energy_over_BEEF-vdW's_ensemble_in_eV_per_atom": "0.189 (relaxed again to a volume 13% larger than its ground state's)"}, "structure": {"cell": {"a": 6.307, "b": 7.341, "c": 6.214, "beta": 109.05}, "sites": [["Zr", "2e", 0, 0.1672, 0.25], ["Cl", "4g", 0.2306, 0.1093, 0.9973], ["Cl", "4g", 0.2572, 0.3684, 0.4852]], "relaxed_in": "r²SCAN+rVV10", "starting_structure": "a measured one from the Crystallography Open Database"}, "notes_on_the_results": {"notes": ["The crystal was relaxed again in BEEF-vdW, without spin, as its ground state had no moments, and its volume grew by 13.2%.", "Formation energy: −1.971 eV per atom, with a spread of 0.189, from hcp Zr (space group P6_3/mmc) and Cl₂ molecules.", "In BEEF-vdW the crystal relaxed again to a volume 13% larger than its ground state's. So a difference from a value for the ground state's structure may be partly the structure's."], "on_the_method": {"uncertainty_of_the_calculation": {"formation energy": "0.19 eV per atom"}}}, "run_times": {"this_calculation": ["VASP, BEEF-vdW single point (10 atoms, 16 k-points, light settings): 21 s on 16 vCPUs (AMD EPYC).", "The learned potential PET-OMat, finite-difference Hessian to precondition DFT's relaxation, 2 runs (10 atoms): 11 s each on 4 vCPUs (AMD EPYC).", "VASP, BEEF-vdW relaxation, 2 runs (10 atoms): 4.3 min (72 k-points, 3 steps) and 4.4 min (16 k-points, 7 steps) on 16 vCPUs (AMD EPYC).", "VASP, BEEF-vdW single point with its error ensemble, 3 runs: from 27 s (2 atoms, 3,179 k-points) to 2.6 min (2 atoms, 1 k-point) on 16 vCPUs, summing to 4.8 min.", "Together these used 3.7 vCPU-hours."]}}